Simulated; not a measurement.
{"formula": "TlAg2AlSe4", "space_group": "I-4", "property": "band gap", "method": {"name": "HSE06, without phonons or spin–orbit coupling, but for the values that name the coupling", "program": "dft", "known_error": "In our tests on 80 compounds of Cu or Ag, HSE06 missed the measured gap by 0.35 eV on average, and was usually too narrow."}, "notes": ["The change that spin–orbit coupling makes to the gap is from HSE06 made self-consistent with it."], "values": {"band_gap_eV": 1.02, "gap_type": "direct", "valence_top_at": "Γ", "conduction_bottom_at": "Γ", "least_direct_gap_eV": 1.02, "band_gap_with_spin_orbit_eV": 0.95, "least_direct_gap_with_spin_orbit_eV": 0.95}, "structure": {"cell": {"a": 6.06, "c": 11.517}, "sites": [["Tl", "2a", 0, 0, 0], ["Ag", "2b", 0, 0, 0.5], ["Ag", "2c", 0, 0.5, 0.25], ["Al", "2d", 0, 0.5, 0.75], ["Se", "8g", 0.2288, 0.2638, 0.6348]], "relaxed_in": "r²SCAN+rVV10", "starting_structure": "a calculated one, made by putting other elements into a structure from the Materials Project or the Crystallography Open Database and relaxing it with the learned potential PET-OMat"}, "ground_state": {"method": "r²SCAN+rVV10", "program": "dft", "energy_above_hull_meV_per_atom": 33, "band_gap_eV": 0.46, "band_gap_with_spin_orbit_eV": 0.42, "magnetic_order": "none"}, "notes_on_the_results": {"notes": ["The coupling changes the ground state's gap by at most a third, and on average narrows its direct gaps by under a third of the least one, so the bands are taken not to be inverted by it."]}, "run_times": {"this_property": ["HSE06 single point with band energies (8 atoms, 75 k-points, bands at 4 k-points): 37 s on 16 vCPUs (Intel Xeon).", "HSE06+SOC single point with band energies (8 atoms, 75 k-points, bands at 1 k-point): 3.0 min on 32 vCPUs (Intel Xeon).", "Together these used 1.8 vCPU-hours."]}}